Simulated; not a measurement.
{"formula": "Li2ThP2", "space_group": "P-3m1", "property": "band gap", "method": {"name": "HSE06, without phonons or spin–orbit coupling, but for the values that name the coupling", "program": "dft", "known_error": "In our tests on 150 semiconductors to which it gave 1 to 4 eV, HSE06 missed the measured gap by 0.3 eV on average, and was up to about 1 eV too narrow in ionic ones."}, "notes": ["The change that spin–orbit coupling makes to the gap is from HSE06 made self-consistent with it.", "In our tests on 16 gaps under 4 eV, HSE06 with the coupling was 0.2 eV narrower than measured on average, and it can be 1 eV narrower in an ionic crystal."], "values": {"band_gap_eV": 1.72, "gap_type": "indirect", "valence_top_at": "Γ", "conduction_bottom_at": "L", "least_direct_gap_eV": 1.97, "least_direct_gap_at": "L", "band_gap_with_spin_orbit_eV": 1.66, "least_direct_gap_with_spin_orbit_eV": 1.87}, "structure": {"cell": {"a": 4.207, "c": 6.779}, "sites": [["Li", "2d", "1/3", "2/3", 0.3817], ["Th", "1a", 0, 0, 0], ["P", "2d", "1/3", "2/3", 0.7632]], "relaxed_in": "r²SCAN", "starting_structure": "a calculated one from the Open Quantum Materials Database"}, "ground_state": {"method": "r²SCAN", "program": "dft", "energy_above_hull_meV_per_atom": 0, "band_gap_eV": 1.55, "band_gap_with_spin_orbit_eV": 1.5, "magnetic_order": "none"}, "run_times": {"this_property": ["HSE06 single point with band energies, 2 runs (5 atoms, bands at 1 k-point): 6 s (36 k-points) and 10 s (144 k-points) on 16 vCPUs (AMD EPYC).", "HSE06+SOC single point with band energies (5 atoms, 36 k-points, bands at 1 k-point): 14 s on 16 vCPUs (AMD EPYC).", "Together these used 8.0 vCPU-minutes."]}}